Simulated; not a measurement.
{"material": "amorphous Al₂Zr₂O₇ on monolayer MoTe₂", "family": "amorphous insulators on monolayer channels", "design": {"channel": "MoTe2", "host": "Zr", "guest": "Al", "share": 0.5, "nitrogen": 0}, "what": "one periodic stack of amorphous Al₂Zr₂O₇ and monolayer MoTe₂, with two interfaces", "formula": "Al28Mo12Zr28H8O102Te24", "method": "A stack is periodic, with one perfect trigonal prismatic sheet of 12 formula units between the two faces of a film of the insulator. The film was melted and quenched alone by the learned potential PET-MAD, with every mass set to 25 u, and four hydrogens on each face, which extra anions balance (two H₂O in an oxide). Restraints kept it within 21 Å, the anions apart, and each hydrogen on an anion near its face. That potential, with D3's dispersion, laid the sheet on the film and set the stack's height. Then r²SCAN+rVV10 relaxed its atoms for up to about eight steps at Γ, and r²SCAN at one other k-point lined up the sheet and the film's middle by the potentials at their atoms. The insulator's edges are medians over 6 cells of the glass alone, which PET-MAD quenched and r²SCAN relaxed. They are from PBE0 with 1/ε∞ of exact exchange, in one snapshot of PET-MAD's zero-point and 300 K vibrations. The sheet is cut from the 2H crystal, as r²SCAN+rVV10 relaxes that. Its edges are the free sheet's in HSE06, each moved as spin–orbit coupling moves r²SCAN's. The code is our DFT code, but for the crystal, the spin–orbit shifts and the glass's ε∞, which are VASP's.", "check_against_measurements": {"summary": "This method failed its check, against 20 barriers for holes by photoemission on MoS₂ and WS₂ of one or more layers. A change of insulator was 1.31 eV off (root mean square), where 0.5 was allowed and predicting no change gives 1.28. The values were 1.0 eV off, and the worst, one each of TiO₂ and ZnO, 2.5 eV. Three changes of channel on silica were 0.95 eV off, against 0.57. Six conduction edges by internal photoemission were from 0.4 eV too low to 1.4 eV too high. These figures are from before hydrogen was tethered to the anions in the melt. The channel's gap, which the barrier for electrons subtracts, is unchecked, as are the density, the permittivity and the bonds.", "properties": {}}, "caveats": ["The barriers rest on the dipoles of the film's faces, which the potential and the assumed amount of hydrogen set, and the standard errors leave that out. The potential feels no long-range field, and nothing keeps a film unpolarised. So a stack's barriers are for the film's middle, between faces whose own can differ by 2 eV. An insulator that is grown on a sheet may meet it quite differently, and its screening of the sheet's gap isn't included.", "A stack has a gap if r²SCAN gives it over 0.3 eV at its one k-point. The others are averaged in, and the mean is unsound if they are the majority.", "By our own rule, a cell is partly crystallised if its cations' strongest Bragg peak is over half a perfect crystal's. Glassy ones have 0.15 to 0.4 of it, and some lie between.", "The hybrid's gaps of these glasses can miss those of real films by about 2 eV either way. Silica's is 9.9 eV against a measured 8.9 (Afanas'ev and Stesmans, 2000).", "The quick quench leaves defects in some films, such as molecules of water, or silicon with under four anions."], "this_stack": {"electron_barrier_ev": 1.672, "hole_barrier_ev": 3.289, "r2scan_gap_at_one_k_point_ev": 1.509}, "mean_of_all_stacks": {"electron_barrier_ev": 1.435, "hole_barrier_ev": 3.525, "percent_with_a_gap": 100.0}, "partly_crystallised": false, "strongest_bragg_peak_of_the_cations": 0.172, "closest_pair_across_without_hydrogen": {"atoms": "Te–O", "angstrom": 3.08}, "hydrogens_on_no_anion": 0, "quench_ps": 14.7, "structure_from_learned_potential": {"lattice_angstrom": [[12.271, 0.0, 0.0], [-6.135, 10.627, 0.0], [0.0, 0.0, 25.213]], "sites_fractional": [["Mo", 0.1274, 0.6663, 0.0722], ["Te", 0.7961, 0.3338, 0.0021], ["Te", 0.7961, 0.3337, 0.145], ["Mo", 0.2956, 1.0, 0.0716], ["Te", 0.9602, 0.6649, 0.0009], ["Te", 0.9623, 0.6672, 0.1444], ["Mo", 0.1303, 0.1676, 0.073], ["Te", 0.7939, 0.8324, 0.002], ["Te", 0.7971, 0.8347, 0.1447], ["Mo", 0.2951, 0.4988, 0.074], ["Te", 0.9626, 0.1668, 0.0024], ["Te", 0.9626, 0.1663, 0.1443], ["Mo", 0.4615, 0.8335, 0.0728], ["Te", 0.129, 0.4986, 0.0021], ["Te", 0.1271, 0.5005, 0.1439], ["Mo", 0.4625, 0.335, 0.074], ["Te", 0.1282, 0.9999, 0.0012], ["Te", 0.1288, 0.9986, 0.1425], ["Mo", 0.6293, 0.6684, 0.0746], ["Te", 0.297, 0.334, 0.0021], ["Te", 0.2953, 0.3324, 0.1458], ["Mo", 0.7953, 0.9995, 0.0732], ["Te", 0.4622, 0.6658, 0.0028], ["Te", 0.4612, 0.6674, 0.1448], ["Mo", 0.6307, 0.1674, 0.0733], ["Te", 0.2956, 0.8327, 0.001], ["Te", 0.2933, 0.8331, 0.143], ["Mo", 0.7955, 0.5002, 0.0738], ["Te", 0.4651, 0.1695, 0.002], ["Te", 0.4621, 0.1654, 0.1432], ["Mo", 0.9609, 0.8321, 0.0724], ["Te", 0.6289, 0.5031, 0.004], ["Te", 0.6296, 0.5009, 0.1457], ["Mo", 0.9617, 0.3331, 0.0734], ["Te", 0.6292, 0.0002, 0.0016], ["Te", 0.6278, 0.9987, 0.1442], ["O", 0.1501, 0.1844, 0.6423], ["O", 0.5975, 0.4546, 0.7867], ["Zr", 0.7562, 0.4716, 0.8341], ["O", 0.2805, 0.5408, 0.2484], ["Al", 0.2857, 0.0584, 0.4942], ["Al", 0.0259, 0.9198, 0.5647], ["O", 0.3484, 0.1996, 0.4623], ["O", 0.5798, 0.7663, 0.2789], ["Zr", 0.101, 0.2299, 0.5728], ["Zr", 0.813, 0.2475, 0.6481], ["O", 0.8503, 0.8269, 0.2701], ["Zr", 0.4397, 0.431, 0.5304], ["Al", 0.0658, 0.8747, 0.6829], ["O", 0.2707, 0.5275, 0.6638], ["O", 0.7101, 0.85, 0.4791], ["O", 0.0406, 0.2433, 0.4943], ["O", 0.7747, 0.3902, 0.6645], ["Zr", 0.7943, 0.7087, 0.6465], ["O", 0.266, 0.2573, 0.3636], ["O", 0.4497, 0.4714, 0.618], ["O", 0.7352, 0.7801, 0.7103], ["O", 0.1706, 0.9346, 0.4543], ["Al", 0.119, 0.4751, 0.6374], ["Al", 0.2991, 0.9771, 0.5947], ["O", 0.6883, 0.0202, 0.6238], ["O", 0.2928, 0.3195, 0.8369], ["O", 0.3352, 0.308, 0.7166], ["Al", 0.8716, 0.9669, 0.2981], ["O", 0.4657, 0.7149, 0.4488], ["O", 0.3621, 0.122, 0.6273], ["O", 0.5474, 0.3652, 0.553], ["O", 0.5807, 0.5929, 0.4852], ["O", 0.5116, 0.88, 0.5286], ["Zr", 0.6413, 0.8589, 0.4064], ["O", 0.6001, 0.903, 0.7122], ["O", 0.8461, 0.0232, 0.7749], ["O", 0.3005, 0.7036, 0.3474], ["O", 0.5344, 0.4325, 0.3972], ["O", 0.6434, 0.2129, 0.6008], ["O", 0.485, 0.2174, 0.3649], ["O", 0.8929, 0.3385, 0.4482], ["Al", 0.9282, 0.1914, 0.7636], ["O", 0.728, 0.7325, 0.5692], ["Al", 0.1436, 0.9145, 0.3079], ["Al", 0.4024, 0.2752, 0.4024], ["O", 0.1844, 0.4841, 0.7854], ["O", 0.3831, 0.2091, 0.2704], ["Al", 0.7389, 0.9639, 0.8286], ["O", 0.6326, 0.0231, 0.8065], ["O", 0.5345, 0.3124, 0.6613], ["O", 0.9683, 0.8689, 0.6283], ["O", 0.9476, 0.7204, 0.6997], ["Zr", 0.9431, 0.5582, 0.682], ["O", 0.7129, 0.2398, 0.3708], ["O", 0.0486, 0.3445, 0.3642], ["O", 0.4301, 0.567, 0.754], ["Al", 0.7625, 0.9344, 0.7157], ["O", 0.6597, 0.4026, 0.9003], ["O", 0.9848, 0.3949, 0.6772], ["O", 0.0872, 0.9951, 0.7227], ["O", 0.7805, 0.0583, 0.5348], ["Al", 0.6692, 0.1588, 0.7664], ["O", 0.7663, 0.6538, 0.8209], ["O", 0.3542, 0.7716, 0.6718], ["O", 0.4641, 0.9881, 0.6211], ["Zr", 0.998, 0.4008, 0.5177], ["Zr", 0.6801, 0.398, 0.363], ["Zr", 0.7238, 0.4178, 0.576], ["O", 0.9348, 0.2052, 0.6095], ["O", 0.8596, 0.3618, 0.5685], ["O", 0.6789, 0.3557, 0.2905], ["O", 0.8007, 0.1819, 0.7249], ["Zr", 0.8908, 0.0381, 0.4763], ["O", 0.9349, 0.2961, 0.8103], ["O", 0.5238, 0.7505, 0.6166], ["O", 0.7947, 0.992, 0.8916], ["Zr", 0.3574, 0.2844, 0.6412], ["O", 0.6761, 0.2917, 0.7966], ["O", 0.0998, 0.6083, 0.6309], ["O", 0.0887, 0.622, 0.4052], ["O", 0.9263, 0.6882, 0.435], ["O", 0.8352, 0.5829, 0.6161], ["Zr", 0.005, 0.4755, 0.7952], ["Al", 0.279, 0.8049, 0.3053], ["O", 0.3806, 0.7824, 0.7852], ["Al", 0.0002, 0.263, 0.3032], ["Al", 0.8377, 0.0402, 0.6008], ["O", 0.1145, 0.7558, 0.3004], ["O", 0.7789, 0.8854, 0.3539], ["Zr", 0.2684, 0.3766, 0.7681], ["O", 0.1369, 0.3108, 0.2631], ["O", 0.1424, 0.4647, 0.4467], ["O", 0.999, 0.1164, 0.3129], ["O", 0.6018, 0.681, 0.3816], ["O", 0.8597, 0.2456, 0.2788], ["Zr", 0.1647, 0.3084, 0.4239], ["Al", 0.5217, 0.8854, 0.649], ["O", 0.9327, 0.5205, 0.8553], ["O", 0.3432, 0.4128, 0.4559], ["Al", 0.5382, 0.8687, 0.7777], ["Al", 0.9995, 0.4447, 0.3992], ["Al", 0.7534, 0.195, 0.4301], ["Al", 0.3651, 0.8645, 0.5174], ["Al", 0.4856, 0.5475, 0.4193], ["Zr", 0.2865, 0.6427, 0.7378], ["O", 0.0649, 0.1081, 0.4268], ["O", 0.5804, 0.1616, 0.7115], ["O", 0.1349, 0.023, 0.2686], ["O", 0.6332, 0.8091, 0.805], ["Al", 0.2278, 0.7592, 0.6345], ["Al", 0.7226, 0.2396, 0.3004], ["Zr", 0.1954, 0.1961, 0.29], ["O", 0.1892, 0.0079, 0.5544], ["O", 0.9649, 0.0284, 0.5579], ["O", 0.2803, 0.2841, 0.5595], ["Zr", 0.9642, 0.6628, 0.3605], ["O", 0.7762, 0.5983, 0.3415], ["O", 0.3112, 0.966, 0.3157], ["O", 0.0765, 0.2267, 0.7402], ["O", 0.1261, 0.4104, 0.5761], ["Zr", 0.5728, 0.9297, 0.2809], ["O", 0.9762, 0.7749, 0.5322], ["Al", 0.4448, 0.1231, 0.3088], ["Zr", 0.5639, 0.7407, 0.5313], ["O", 0.65, 0.1624, 0.482], ["Zr", 0.6447, 0.3755, 0.7242], ["O", 0.3968, 0.022, 0.524], ["O", 0.3932, 0.8146, 0.2611], ["Zr", 0.2839, 0.639, 0.4217], ["O", 0.7699, 0.0108, 0.2618], ["O", 0.3974, 0.5813, 0.5478], ["O", 0.9189, 0.8898, 0.4614], ["O", 0.1084, 0.6188, 0.7372], ["Al", 0.055, 0.9568, 0.4217], ["O", 0.8854, 0.0188, 0.6694], ["O", 0.5522, 0.919, 0.357], ["O", 0.0408, 0.8791, 0.3612], ["O", 0.6755, 0.5576, 0.6977], ["Zr", 0.7022, 0.7052, 0.3119], ["Al", 0.5127, 0.1505, 0.6482], ["O", 0.7724, 0.5295, 0.5111], ["Zr", 0.6203, 0.6266, 0.7617], ["O", 0.572, 0.1049, 0.2814], ["O", 0.7815, 0.0653, 0.4229], ["O", 0.5225, 0.5435, 0.2856], ["O", 0.8862, 0.4716, 0.3621], ["O", 0.2765, 0.7788, 0.4641], ["O", 0.8559, 0.4859, 0.7554], ["O", 0.3535, 0.5335, 0.3738], ["Zr", 0.4017, 0.6287, 0.3026], ["Zr", 0.6182, 0.0716, 0.548], ["O", 0.1958, 0.8789, 0.6516], ["Zr", 0.082, 0.7295, 0.4805], ["Al", 0.4039, 0.5861, 0.6198], ["O", 0.0542, 0.5782, 0.5159], ["Al", 0.0518, 0.101, 0.6961], ["Zr", 0.7958, 0.6955, 0.4961], ["O", 0.2548, 0.8124, 0.5682], ["H", 0.8087, 0.1047, 0.2603], ["H", 0.2187, 0.4479, 0.2513], ["H", 0.3943, 0.204, 0.2325], ["H", 0.4996, 0.4581, 0.2939], ["H", 0.5694, 0.3588, 0.9], ["H", 0.8518, 0.0767, 0.9025], ["H", 0.3202, 0.2592, 0.8411], ["H", 0.8403, 0.7341, 0.8271]]}, "structure_after_r2scan": {"lattice_angstrom": [[12.271, 0.0, 0.0], [-6.135, 10.627, 0.0], [0.0, 0.0, 25.213]], "sites_fractional": [["Mo", 0.0747, 0.5848, 0.0765], ["Te", 0.7424, 0.2517, 0.0053], ["Te", 0.7414, 0.252, 0.1494], ["Mo", 0.2387, 0.914, 0.0764], ["Te", 0.9057, 0.5829, 0.0055], ["Te", 0.9068, 0.5842, 0.1479], ["Mo", 0.079, 0.0834, 0.0784], ["Te", 0.741, 0.7523, 0.0042], ["Te", 0.7403, 0.7492, 0.1487], ["Mo", 0.2394, 0.417, 0.0785], ["Te", 0.912, 0.0862, 0.0088], ["Te", 0.9109, 0.0854, 0.1479], ["Mo", 0.406, 0.7522, 0.0773], ["Te", 0.0749, 0.4175, 0.0058], ["Te", 0.073, 0.4202, 0.1492], ["Mo", 0.4073, 0.2523, 0.0786], ["Te", 0.0741, 0.9172, 0.0052], ["Te", 0.0726, 0.9119, 0.1486], ["Mo", 0.5763, 0.5863, 0.0762], ["Te", 0.242, 0.2517, 0.0069], ["Te", 0.2418, 0.2513, 0.1501], ["Mo", 0.742, 0.916, 0.0775], ["Te", 0.4057, 0.584, 0.0064], ["Te", 0.4109, 0.5867, 0.1475], ["Mo", 0.5777, 0.0866, 0.0772], ["Te", 0.2406, 0.7502, 0.0045], ["Te", 0.2383, 0.7493, 0.1487], ["Mo", 0.7398, 0.4158, 0.0771], ["Te", 0.4084, 0.0856, 0.0068], ["Te", 0.4067, 0.081, 0.1475], ["Mo", 0.9057, 0.7507, 0.0764], ["Te", 0.5721, 0.4166, 0.0067], ["Te", 0.5763, 0.421, 0.1488], ["Mo", 0.9082, 0.2538, 0.0778], ["Te", 0.5757, 0.9182, 0.0061], ["Te", 0.5759, 0.9191, 0.1474], ["O", 0.1646, 0.2069, 0.641], ["O", 0.612, 0.4768, 0.7857], ["Zr", 0.7748, 0.4958, 0.8331], ["O", 0.2746, 0.5577, 0.2536], ["Al", 0.2967, 0.0762, 0.4931], ["Al", 0.037, 0.938, 0.5627], ["O", 0.3571, 0.2154, 0.46], ["O", 0.5857, 0.7811, 0.2777], ["Zr", 0.1152, 0.249, 0.5707], ["Zr", 0.8279, 0.2674, 0.6468], ["O", 0.8577, 0.8424, 0.2696], ["Zr", 0.4529, 0.4509, 0.5284], ["Al", 0.0794, 0.895, 0.6817], ["O", 0.2856, 0.548, 0.6621], ["O", 0.7221, 0.8662, 0.4765], ["O", 0.0506, 0.2606, 0.4932], ["O", 0.7886, 0.4087, 0.665], ["Zr", 0.8082, 0.7287, 0.6453], ["O", 0.2747, 0.2736, 0.3616], ["O", 0.466, 0.4927, 0.6164], ["O", 0.7487, 0.8012, 0.7082], ["O", 0.1814, 0.9506, 0.454], ["Al", 0.1332, 0.4946, 0.6363], ["Al", 0.3117, 0.9964, 0.5937], ["O", 0.7023, 0.041, 0.6231], ["O", 0.3181, 0.3516, 0.8356], ["O", 0.353, 0.3309, 0.7145], ["Al", 0.88, 0.9821, 0.2985], ["O", 0.4758, 0.7319, 0.4486], ["O", 0.3758, 0.1414, 0.6267], ["O", 0.5564, 0.3806, 0.5515], ["O", 0.5927, 0.6111, 0.483], ["O", 0.5236, 0.8997, 0.5267], ["Zr", 0.6487, 0.8744, 0.4041], ["O", 0.6137, 0.9236, 0.7111], ["O", 0.8599, 0.0439, 0.7734], ["O", 0.3102, 0.7234, 0.3487], ["O", 0.5418, 0.4482, 0.396], ["O", 0.6564, 0.2314, 0.6006], ["O", 0.4926, 0.2327, 0.3627], ["O", 0.9017, 0.3545, 0.448], ["Al", 0.9414, 0.2123, 0.7623], ["O", 0.7408, 0.752, 0.5684], ["Al", 0.1492, 0.9291, 0.3063], ["Al", 0.4104, 0.2902, 0.3998], ["O", 0.2, 0.5036, 0.7833], ["O", 0.3916, 0.2235, 0.2687], ["Al", 0.7533, 0.9823, 0.8274], ["O", 0.6471, 0.0434, 0.8055], ["O", 0.5525, 0.3347, 0.6583], ["O", 0.9819, 0.8889, 0.627], ["O", 0.9621, 0.7407, 0.6986], ["Zr", 0.9568, 0.5782, 0.6814], ["O", 0.7199, 0.2553, 0.3699], ["O", 0.0566, 0.3599, 0.3645], ["O", 0.4447, 0.5886, 0.7516], ["Al", 0.7765, 0.9555, 0.7143], ["O", 0.6856, 0.4102, 0.8978], ["O", 0.9991, 0.4133, 0.676], ["O", 0.1015, 0.0162, 0.7208], ["O", 0.7905, 0.0739, 0.5336], ["Al", 0.682, 0.1792, 0.7656], ["O", 0.7814, 0.6764, 0.82], ["O", 0.3679, 0.7921, 0.6712], ["O", 0.4781, 0.0079, 0.6204], ["Zr", 0.0081, 0.417, 0.5173], ["Zr", 0.6875, 0.4142, 0.3612], ["Zr", 0.7322, 0.4343, 0.5773], ["O", 0.9477, 0.2254, 0.6065], ["O", 0.8707, 0.3818, 0.5684], ["O", 0.6892, 0.3726, 0.2892], ["O", 0.8127, 0.2015, 0.7237], ["Zr", 0.9015, 0.0558, 0.4748], ["O", 0.9481, 0.3175, 0.8086], ["O", 0.5367, 0.7716, 0.6148], ["O", 0.8072, 0.0001, 0.8901], ["Zr", 0.3734, 0.3055, 0.639], ["O", 0.6905, 0.3135, 0.7948], ["O", 0.1129, 0.6273, 0.6301], ["O", 0.0966, 0.6375, 0.4049], ["O", 0.9349, 0.7054, 0.4349], ["O", 0.8476, 0.6012, 0.6161], ["Zr", 0.0226, 0.4981, 0.7943], ["Al", 0.2844, 0.8191, 0.305], ["O", 0.3946, 0.8012, 0.7845], ["Al", 0.0075, 0.2771, 0.3036], ["Al", 0.8512, 0.0597, 0.5993], ["O", 0.1197, 0.7698, 0.3003], ["O", 0.789, 0.8971, 0.3543], ["Zr", 0.2836, 0.396, 0.7666], ["O", 0.1432, 0.3265, 0.2636], ["O", 0.1512, 0.4811, 0.4466], ["O", 0.007, 0.1313, 0.3132], ["O", 0.6031, 0.6958, 0.378], ["O", 0.8672, 0.2594, 0.2795], ["Zr", 0.1755, 0.3264, 0.4219], ["Al", 0.5347, 0.9051, 0.6482], ["O", 0.9523, 0.547, 0.853], ["O", 0.3532, 0.4301, 0.4553], ["Al", 0.552, 0.8892, 0.7767], ["Al", 0.0078, 0.4609, 0.3989], ["Al", 0.7622, 0.2116, 0.429], ["Al", 0.3766, 0.8832, 0.5162], ["Al", 0.4937, 0.5633, 0.4175], ["Zr", 0.3033, 0.6626, 0.7368], ["O", 0.0758, 0.1259, 0.4259], ["O", 0.5895, 0.1806, 0.7119], ["O", 0.14, 0.0372, 0.2669], ["O", 0.6471, 0.8286, 0.8027], ["Al", 0.2407, 0.7783, 0.634], ["Al", 0.7296, 0.2541, 0.2992], ["Zr", 0.204, 0.2118, 0.2868], ["O", 0.2011, 0.0273, 0.5536], ["O", 0.9773, 0.0476, 0.557], ["O", 0.2946, 0.3036, 0.5585], ["Zr", 0.9708, 0.6784, 0.3598], ["O", 0.7836, 0.6143, 0.3411], ["O", 0.3171, 0.9807, 0.3142], ["O", 0.0899, 0.2462, 0.7393], ["O", 0.1393, 0.4291, 0.5751], ["Zr", 0.5782, 0.9445, 0.2776], ["O", 0.9884, 0.7911, 0.5322], ["Al", 0.4517, 0.1371, 0.3068], ["Zr", 0.5762, 0.7612, 0.5291], ["O", 0.6609, 0.1803, 0.4818], ["Zr", 0.6575, 0.3956, 0.7237], ["O", 0.4076, 0.0405, 0.5236], ["O", 0.3973, 0.8266, 0.2611], ["Zr", 0.2924, 0.6557, 0.4216], ["O", 0.7756, 0.0242, 0.2636], ["O", 0.4109, 0.6002, 0.5466], ["O", 0.9352, 0.9107, 0.4638], ["O", 0.1239, 0.6383, 0.7353], ["Al", 0.0668, 0.9749, 0.4214], ["O", 0.8999, 0.0412, 0.6681], ["O", 0.5626, 0.9353, 0.3548], ["O", 0.0506, 0.8959, 0.3612], ["O", 0.6914, 0.5786, 0.6975], ["Zr", 0.708, 0.7188, 0.3093], ["Al", 0.5261, 0.1699, 0.6477], ["O", 0.7827, 0.5478, 0.5126], ["Zr", 0.6352, 0.6488, 0.7611], ["O", 0.5793, 0.1199, 0.2803], ["O", 0.7902, 0.0821, 0.4221], ["O", 0.5263, 0.5575, 0.2836], ["O", 0.8936, 0.488, 0.3627], ["O", 0.2856, 0.7951, 0.4641], ["O", 0.8709, 0.5075, 0.755], ["O", 0.3575, 0.5479, 0.3743], ["Zr", 0.4077, 0.6457, 0.3029], ["Zr", 0.6305, 0.0898, 0.5475], ["O", 0.2096, 0.8986, 0.6508], ["Zr", 0.0919, 0.7457, 0.4801], ["Al", 0.4191, 0.6066, 0.6184], ["O", 0.0657, 0.595, 0.5154], ["Al", 0.066, 0.122, 0.6945], ["Zr", 0.8074, 0.7127, 0.4953], ["O", 0.2685, 0.8317, 0.5678], ["H", 0.8152, 0.1182, 0.2614], ["H", 0.2169, 0.4631, 0.255], ["H", 0.3972, 0.2128, 0.2307], ["H", 0.5039, 0.4706, 0.2875], ["H", 0.6238, 0.323, 0.9021], ["H", 0.8748, 0.0779, 0.9033], ["H", 0.3775, 0.3247, 0.8442], ["H", 0.8514, 0.7576, 0.8291]]}, "definitions": "The barrier for holes is the channel's valence edge less the insulator's, and that for electrons is the insulator's conduction edge less the channel's. By our own rule, the glass's valence edge passes over one filled level for every 20 anions, which in oxides usually puts it 0.2 to 0.7 eV under the highest, and with nitrogen can put it further. Its conduction edge passes over up to as many empty levels that are spread over fewer than ten atoms.", "run_times": ["r²SCAN and HSE06 on the channel in our DFT code, 2 runs (3 to 12 atoms): 17 to 235 s each on 16 vCPUs (AMD EPYC, Intel Xeon).", "melt, quench and vibrations of the glass with PET-MAD, 6 runs (110 atoms): 1,083 to 4,447 s each on 4 vCPUs (AMD EPYC, Intel Xeon).", "r²SCAN relaxation of the glass in our DFT code, 6 runs (110 atoms): 102 to 348 s each on 16 vCPUs (AMD EPYC, Intel Xeon).", "levels of the glass in our DFT code, once with HSE06 and twice with dielectric-dependent PBE0, 6 runs (110 atoms): 188 to 1,112 s each on 16 vCPUs (AMD EPYC, Intel Xeon).", "melt and quench of the film with PET-MAD, 16 runs (166 atoms): 1,392 to 5,990 s each on 4 vCPUs (AMD EPYC, Intel Xeon).", "relaxation of the sheet on the film with PET-MAD and D3, 16 runs (202 atoms): 452 to 1,607 s each on 4 vCPUs (AMD EPYC).", "r²SCAN+rVV10 relaxation of the stack in our DFT code, 16 runs (202 atoms): 108 to 509 s each on 16 vCPUs (AMD EPYC, Intel Xeon)."]}